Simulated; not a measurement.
{"fragment": "CH3C(O)CHC(O)O", "formula": "C4H4O3", "face": "Cu(111)", "about": "Part of a network of reactions for the thermal atomic layer deposition of Cu on itself. The slab was cut from the crystal at rev-vdW-DF2's lattice (a = 3.608 Å), and is 6.2 Å thick, with its lowest 50% of atoms held. In rev-vdW-DF2's tests of this slab with Cl, CO and an adatom, a finer k-mesh than the energies' moved an energy of adsorption by up to 0.02 eV (1.4%), a wider cell (where the site was the same) by 0.03 eV (2.2%), and more held layers by 0.04 eV (3.0%), where the percentages are of those energies' mean size.", "method": "Plane-wave PAW DFT. rev-vdW-DF2 made the structures and vibrations, from starts that learned potentials proposed, and r²SCAN+rVV10, optB88-vdW and RPBE are single points on those structures. optB88-vdW is close kin to rev-vdW-DF2, so their agreement shows little, and RPBE has no dispersion, so it binds large fragments too weakly. A star marks what is adsorbed. Each fragment is alone in its cell on a clean face, where a film that grows is crowded and rough. Energies are electronic, with no zero-point energy unless they say so. The slab is Cu64, with its lowest 32 atoms held, in a cell of 0.90 nm² by 25 Å, with a dipole correction. Its k-mesh is 2×2 shifted for structures and 4×4 shifted for energies, which are extrapolated from a Gaussian smearing of 0.2 eV. Each energy had a search for lower electronic states. rev-vdW-DF2's also tested for a magnet, and the other methods have spin only where it found one. Free molecules and solids were relaxed in rev-vdW-DF2 too, in cells and meshes of their own, and each method has one cutoff for them and the slab. Atoms count as bonded within 1.22 times the sum of their covalent radii plus 0.1 Å, and hollows of different stacking aren't told apart. Wavenumbers are with the slab held still, so by the reduced mass the stretch of a bond to one of its atoms is too low, by up to about half where that atom is much the lighter.", "search": "The learned potential PET-MAD relaxed 112 starts, which were made by docking it at random sites. It then tried 96 changes to the lowest. Another learned potential relaxed 144 more starts. DFT relaxed 5 of the proposed structures.", "known_errors": ["Against 9 binding energies of H, O and small molecules on Ru, Rh and Ir, derived from measurements, the mean absolute error was 0.33 eV (29% of the mean size) in rev-vdW-DF2, 0.49 (43%) in r²SCAN+rVV10, 0.33 (29%) in optB88-vdW and 0.29 (25%) in RPBE. In rev-vdW-DF2, all of them were too strong. RPBE's error is mostly that of NH₃ and two alkanes, which it binds too weakly or not at all. In rev-vdW-DF2, 7 differences between them of over 0.2 eV (0.61 on average) were 25% off, and 100% had the right sign. So rev-vdW-DF2 missed our pass mark (0.2 eV and 25%, with differences under 50% off and 85% right in sign). Trends between faces are barely tested. No measured case had a halogen, a precursor or a large ligand, or was on Mo or a compound.", "A random 75 early fragments were searched again, about three times as hard and from another seed. In rev-vdW-DF2 that found a state over 0.1 eV lower (3% of a mean formation energy) in 6 of them, by at most 0.8 eV. The larger ones among them had had about 50 to 65 starts on PET-MAD, where later ones have 112."], "first_starts_that_became_something_else_on_PET-MAD": {"cyclo[C(O)CH(C(CH3)(O))O]*": 1}, "formation_energy_eV": {"reaction": "4 CH4(g) + 3 H2O(g) → CH3C(O)CHC(O)O* + 9 H2(g)", "rev-vdW-DF2": 5.16, "r²SCAN+rVV10": 5.3, "optB88-vdW": 4.9, "RPBE": 7.28, "range": "2.38 eV, 42% of their mean size (0.40 eV without RPBE)", "signs": "agree"}, "in_rev-vdW-DF2": {"bonded": "O to 1 Cu (×3); C to 1 Cu", "bonds_to_the_slab_Å": {"O6–Cu(s)": [2.02], "C7–Cu(s)": [2.18], "O10–Cu(s)": [1.97], "O11–Cu(s)": [1.98]}, "own_bonds_Å": {"C1–C5": 1.5, "C5–O6": 1.27, "C5–C7": 1.44, "C7–C9": 1.47, "C9–O10": 1.29, "C9–O11": 1.3}, "bader_charge_e": -1.15, "bader_charges_e": {"C1": 0.0, "C5": 0.81, "O6": -1.12, "C7": -0.17, "C9": 1.44, "O10": -1.13, "O11": -1.12}, "work_function_eV": {"clean": 5.02, "with_it": 4.82}, "d_band_centre_of_the_bonded_atoms_when_clean_eV": -2.44, "largest_move_of_a_slab_atom_Å": 0.14, "wavenumbers_cm-1": "45 54 82 86 102 200 214 218 284 304 388 416 554 578 682 696 834 901 949 990 999 1156 1223 1318 1341 1380 1404 1424 1474 2940 3006 3046 3069", "poses_and_their_eV_above_it_on_the_structures_mesh": [["O to 1 Cu (×3); C to 1 Cu", 0.0], ["O to 1 Cu (×3); C to 1 Cu (×2)", 0.0], ["O to 3 Cu; O to 1 Cu (×2)", 0.03], ["O to 3 Cu; O to 1 Cu (×2)", 0.06]], "structure_Å": "C1 0.00 0.00 3.56; H2 -0.01 -1.10 3.53; H3 -1.01 0.39 3.39; H4 0.33 0.30 4.57; C5 0.96 0.57 2.55; O6 0.66 1.68 2.02; C7 2.16 -0.18 2.24; H8 2.22 -1.17 2.69; C9 3.47 0.47 2.05; O10 3.56 1.75 1.95; O11 4.50 -0.32 1.96; Cu(s) 1.09 2.07 0.09; Cu(s) 2.30 -0.28 0.07; Cu(s) 3.70 2.11 0.03; Cu(s) 5.02 -0.24 0.05"}, "run_times": ["a search for a fragment's poses with the learned potential PET-MAD (75 atoms): 520 s on 16 vCPUs (Intel Xeon).", "relaxations with a learned potential, and not DFT (75 atoms): 26 s on one shared H100.", "rev-vdW-DF2 relaxation of a slab, 6 runs (64 to 75 atoms): 33 to 244 s each on 16 vCPUs (AMD EPYC, Intel Xeon).", "rev-vdW-DF2 single point on a slab, with a search for lower electronic states, 4 runs (64 to 75 atoms): 22 to 386 s each on 16 vCPUs (AMD EPYC).", "r²SCAN+rVV10 single point on a slab, with a search for lower electronic states, 2 runs (64 to 75 atoms): 206 to 210 s each on 16 vCPUs (AMD EPYC).", "optB88-vdW single point on a slab, with a search for lower electronic states, 2 runs (64 to 75 atoms): 73 to 87 s each on 16 vCPUs (AMD EPYC, Intel Xeon).", "RPBE single point on a slab, with a search for lower electronic states, 2 runs (64 to 75 atoms): 50 to 343 s each on 16 vCPUs (AMD EPYC, Intel Xeon).", "rev-vdW-DF2 force constants of an adsorbate by finite differences in the DFT code, 2 runs (75 atoms): 620 to 1,124 s each on 16 vCPUs (Intel Xeon)."]}